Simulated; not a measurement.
{"formula": "Cu2CdSnSeS3", "space_group": "Cm", "property": "piezoelectric response", "method": {"name": "r²SCAN, from the Berry phases and stresses of strained cells, the Born charges and the vibrations at Γ, at 0 K", "program": "dft", "known_error": "In our tests of r²SCAN on three crystals like wurtzite, d₃₃ was 2 to 20% from the measured one, and a soft crystal's coefficients, or those whose electrons' and atoms' parts largely cancel, can be much further off."}, "notes": ["The coefficients are the independent ones of one domain, in Voigt's notation, with x along a and y in the plane of a and b. e is for a held strain, and d for a free crystal.", "The values leave out spin–orbit coupling.", "The remaining notes are on the crystal's structure and ground state.", "r²SCAN puts Cu's and Ag's filled d levels too high, so such a compound's gap is typically 0.6 to 1.1 eV too narrow, and can close."], "caution": "Some of these results are doubtful; see the notes after them.", "structure": {"cell": {"a": 7.983, "b": 7.986, "c": 6.79, "beta": 125.66}, "sites": [["Cu", "4b", 0, 0.2354, 0], ["Cd", "2a", 0.4931, 0, 0.4782], ["Sn", "2a", 0.9869, 0, 0.4844], ["Se", "2a", 0.3792, 0, 0.773], ["S", "2a", 0.8859, 0, 0.7622], ["S", "4b", 0.3524, 0.2596, 0.2079]], "relaxed_in": "r²SCAN", "starting_structure": "a calculated one from the Open Quantum Materials Database"}, "values": {"largest_longitudinal_e_C_per_m2": null, "largest_longitudinal_d_pC_per_N": null, "largest_shear_d_pC_per_N": null, "size_of_hydrostatic_d_pC_per_N": null, "largest_longitudinal_g_mV_m_per_N": null, "largest_thickness_coupling_k2_percent": null, "largest_shear_thickness_coupling_k2_percent": null, "largest_clamped_film_e31f_C_per_m2": null, "largest_harvesting_figure_GPa": null, "e_C_per_m2": null, "d_pC_per_N": null}, "ground_state": {"method": "r²SCAN", "program": "dft", "energy_above_hull_meV_per_atom": 17, "magnetic_order": "none"}, "notes_on_the_results": {"notes": ["The numbers that follow are only as calculated, and are too unsure to count as results. In r²SCAN the least direct gap is only 0.23 eV, under our limit of 0.3 eV, below which the response to a field may not be converged.", "Piezoelectric stress coefficients, with x along a and y in the plane of a and b: e₁₁ = 0.01, e₁₂ = −0.03, e₁₃ = −0.02, e₁₅ = 0.29, e₂₄ = −0.24, e₂₆ = −0.01, e₃₁ = 0.19, e₃₂ = −0.11, e₃₃ = 0.07 and e₃₅ = 0.00 C/m².", "Elastic constants, with the atoms free and no field: C₁₁ = 115, C₁₂ = 37.3, C₁₃ = 57.7, C₂₂ = 110, C₂₃ = 59.1, C₃₃ = 87.4, C₄₄ = 32.7, C₅₅ = 33.1, C₆₆ = 14.2, C₁₅ = −0.4, C₂₅ = 0.5, C₃₅ = 0.2 and C₄₆ = 0.0 GPa.", "The longitudinal e is largest in size along (x, y, z) = (0.81, 0.00, 0.59), at +0.31 C/m². Of that, −0.64 comes from the electrons with the atoms held, and +0.95 from the atoms' shifts, to which the vibration at 221 cm⁻¹ (50% Se, 32% Sn and 13% S, by kinetic energy) gives +0.49.", "A plate's most nearly longitudinal thickness vibration has a coupling k² of up to 0.7%, with the plate's normal along (x, y, z) = (0.80, 0.00, 0.61). Along it, the static permittivity with the cell held is 13.9, and the stiffness against stretching is 115 GPa. A shear thickness vibration's k² is up to 2.0%, with the normal along (x, y, z) = (−1.00, 0.00, 0.03). Its motion is along (x, y, z) = (0.03, 0.00, 1.00), with an e of 0.29 C/m² in size and a stiffness at zero field of 33.1 GPa. The static permittivity along that normal is 13.7.", "In a film that its substrate holds in the plane, the transverse coefficient e₃₁,f, which is the charge on its faces for a stretch in the plane, is up to 0.28 C/m² in size, with the film's normal along (x, y, z) = (0.81, 0.00, 0.58). With that normal, e₃₁,f is −0.28 C/m² for a stretch along (x, y, z) = (−0.58, 0.00, 0.81), against −0.22 for one across that. Of the −0.28, +0.66 comes from the electrons with the atoms held, and −0.94 from the atoms' shifts. The harvesting figure e₃₁,f²/ε is up to 0.6 GPa, with the normal along (x, y, z) = (0.81, 0.00, 0.58), where the film's relative permittivity is 13.9.", "In size, the largest longitudinal d is 4.4 pC/N, along (x, y, z) = (0.81, 0.00, 0.58). The largest voltage coefficient g of a plate with electrodes on its faces, which is d over the free crystal's permittivity, both along its normal, is 35.4 mV m/N, along (x, y, z) = (0.81, 0.00, 0.58). The largest shear coefficient of any cut is 8.7 pC/N in size, with the field along (x, y, z) = (−1.00, 0.00, 0.03), and the shear in a plane that contains the field. The hydrostatic coefficient, which is the polarisation that an equal pressure on all sides gives, is 0.7 pC/N in size."]}, "run_times": {"this_property": ["r²SCAN DFPT Γ-point phonons, permittivity and Born charges with their ground state (8 atoms, 245 k-points, 10×10×10 k-mesh for the density and further k-points of its own for the field's response): 2.6 min on 16 vCPUs (AMD EPYC).", "r²SCAN single point with Berry-phase polarisation, 9 runs (8 atoms, 448 k-points): 34 to 66 s each on 16 vCPUs (AMD EPYC), summing to 7.3 min.", "Together these used 2.7 vCPU-hours."]}}